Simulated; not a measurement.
{"formula": "Ba2IrZn", "space_group": "Amm2", "property": "Mössbauer parameters", "of": {"nucleus": "193Ir"}, "method": {"name": "r²SCAN", "program": "dft", "known_error": "These runs use's own PAW data, which differ from the ground state's."}, "notes": ["Spin–orbit coupling is left out, which can move the gradients at and beside Ir. In our tests it moved some heavy elements' by next to nothing, and Bi's in Bi₂Se₃ by over half."], "caution": "The crystal's structure or ground state is in some doubt; see the notes after the results.", "structure": {"cell": {"a": 4.568, "b": 4.714, "c": 11.735}, "sites": [["Ba", "2a", 0, 0, 0], ["Ba", "2b", 0.5, 0, 0.2808], ["Ir", "2a", 0, 0, 0.6804], ["Zn", "2b", 0.5, 0, 0.5916]], "relaxed_in": "r²SCAN", "starting_structure": "a calculated one from the Alexandria database"}, "values": {"sites": {"Ir": {"isomer_shift_mm_per_s": 1.55, "quadrupole_splitting_mm_per_s": 2.82, "Vzz_1e21_V_per_m2": 16.9, "asymmetry": 0.7, "Vzz_axis": "along b"}}}, "ground_state": {"method": "r²SCAN", "program": "dft", "energy_above_hull_meV_per_atom": 75, "magnetic_order": "none"}, "notes_on_the_results": {"notes": ["The parameters are for atoms at rest. Velocities are for the γ ray of 73 keV. The splitting has the sign of eQVzz, for the ground level's tabulated quadrupole moment Q of +751 mb (Stone, IAEA, INDC(NDS)-0833, 2021).", "By Löwdin's projections in the DFT code, Ir's d orbitals hold 8.43 electrons, and dxy + dx²−y² − (dxz + dyz)/2 − dz² is −0.04, with z along the axis of Vzz. These counts move charge from anions to cations, so they compare only between sites with like neighbours, and to about 0.03 electron. A positive imbalance makes Vzz more positive, but uneven p orbitals, which aren't counted, often outweigh it.", "The isomer shift is against Ir metal, from the density at the nucleus by a straight line that is fitted to the measured shifts of 7 sites. So few sites make the known error itself unsure, and five of them are complex ions, which we calculated in salts of our own choice.", "The remaining notes are on the crystal's structure and ground state.", "The crystal lies 75 meV per atom above another structure of this formula, one from OQMD in space group R3m."]}, "run_times": {"this_property": ["r²SCAN single point with electric field gradients (4 atoms, 8,208 k-points): 5.3 min on 4 vCPUs (Intel Xeon).", "r²SCAN single point with electric field gradients on a coarser k-mesh as a check (4 atoms, 3,240 k-points): 34 s on 4 vCPUs (Intel Xeon).", "r²SCAN single point (4 atoms, 1,600 k-points): 84 s on 4 vCPUs (Intel Xeon).", "Together these used 29 vCPU-minutes."]}}